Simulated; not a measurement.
{"material": "amorphous HfAl₂O₅", "defect": "Mg in place of Hf", "method": "These results are calculated by density functional theory, in the hybrid HSE06 unless a key names another functional. The film is modelled by 6 periodic cells, with no surface, which were chosen from 8 for a low energy and a wide gap. First the learned potential PET-MAD-S 1.6 quenched them from the melt at about 70 K/ps, with springs to keep hot anions from pairing. r²SCAN then aged each by keeping whichever of over 100 local disturbances lowered it, and r²SCAN+rVV10 relaxed it to zero stress. Plain r²SCAN then relaxed its atoms once more. Each site is a random Hf atom of a cell. The film only relaxes about the defect, and isn't melted or annealed with it, so an impurity that was there during growth may be bonded otherwise. Our plane-wave PAW DFT code relaxed each charge at fixed volume and spin, first in r²SCAN (500 eV) from distorted starts and from the neighbouring charges' structures, and then in HSE06 (450 eV) from the best of those, at the k-point (¼, ¼, ¼), with Γ too for the band edges. Spin–orbit coupling and zero-point motion are left out. Charged cells have Kumagai and Oba's correction, and vertical levels that of Gake et al., both in our own code, with the film's dielectric constants from perturbation theory in r²SCAN, at Γ in one to three of its cells.", "known_error": "In our tests, mostly on vacancies, H and main-group guests in oxides and nitrides, a site's thermodynamic level in HSE06 moved by 0.05 eV in VASP at the same structures (root mean square), by 0.2 in a cell four times as large, and by 0.2 with 60% more starts, which moved a mean of six sites by 0.1. Most hardly moved, and a few by 1 eV or more. Those starts moved HSE06's vertical levels by 0.4 eV, and formation energies in both HSE06 and r²SCAN by 0.2, apart from two sites in Si₃N₄. Where we compared them, HSE06's gaps of such cells lay from about 1.5 eV under measured ones (SiO₂ and AlN) to about 1 over (Nb₂O₅), so whether a level near an edge is in a real film's gap isn't settled.", "check_against_measurements": "In HSE06, eleven vertical levels in amorphous oxides were 0.9 eV from measured absorption, photoemission and detrapping energies (root mean square), which misses our bar of 0.6, though an absorption also has the attraction that these leave out. The error in a change was 1.2 eV, against 2.1 for predicting none. HSE06's thermodynamic levels in two silicate glasses failed against redox potentials in melts: under 80% of pairs were in order, and changes were worse than predicting none. A melt compensates each charge and these cells don't, and the errors follow the defect's charge, by about 1 eV for each unit.", "definitions": "A level is the Fermi level at which two relaxed charges are equal in energy, whatever barrier lies between them. A vertical level keeps the atoms of its first charge, and has no attraction between electron and hole. Each method's edges are its own highest filled and lowest empty levels of the same cell with nothing added. They can be tail states, and they and the film's own traps can lie on the miscoordinated atoms that a fast quench leaves. U is the level at which a charge gains an electron less that at which it loses one. It is given only at sites where every carrier is on or beside the defect, and the spin on the Mg changes in both steps with no bond between anions made or broken, so its mean needn't be the difference of the mean levels. A carrier counts as spread if under about half of it lies in a sphere of 15 atoms' volume. So small a cell can't hold a shallow, hydrogen-like state. A state with no unpaired electron is spin-restricted. Each method has its own state of each charge, which is the lowest that it found, except that one with a spread carrier has to be 0.7 eV lower to count, and one with a carrier trapped elsewhere 0.5 eV. Charges that weren't tried can be lower, as the film itself can trap further carriers. A bond is any contact within 0.45 Å of the covalent radii's sum that no third atom bridges at over 80°. Formation energies have the Fermi level at the method's own valence edge, and exchange atoms with hcp Mg and hcp Hf. They leave out what the glass itself gained, where undoing the defect shows a gain. If the Mg held all the change, its formal valence would be the charge plus 4. An atom's spin or share is that in its Voronoi cell.", "charges_tried": ["0", "−1", "−2"], "site": "5 of 6", "place_angstrom": [1.18, 5.87, 3.1], "bonds_of_the_Hf_that_was_there_in_r2scan": "O at 1.96, O at 2.03, O at 2.17, O at 2.20, O at 2.20, O at 2.24, O at 2.40 Å", "the_host_cells_atoms_by_number_of_bonds_in_r2scan": {"Al": {"4": 15, "5": 12, "6": 1}, "Hf": {"5": 1, "6": 10, "7": 3}, "O": {"2": 6, "3": 56, "4": 8}}, "structure_before_relaxing_made_from_the_r2scan_host": {"lattice_angstrom": [[10.618, 0.159, -0.004], [0.159, 11.308, 0.23], [-0.005, 0.229, 10.898]], "positions_angstrom": {"Al1": [0.99, 9.96, 5.15], "Al2": [2.52, 11.26, 3.13], "Al3": [4.6, 9.72, 4.42], "Al4": [9.24, 10.96, 9.61], "Al5": [4.25, 2.27, 3.97], "Al6": [3.45, 5.4, 7.94], "Al7": [0.37, 10.29, 1.71], "Al8": [7.95, 9.86, 1.03], "Al9": [1.33, 5.86, 6.26], "Al10": [2.02, 4.98, 10.68], "Al11": [8.77, 0.58, 6.3], "Al12": [4.76, 6.37, 10.6], "Al13": [8.96, 1.45, 0.62], "Al14": [5.3, 5.09, 2.77], "Al15": [1.32, 0.73, 10.4], "Al16": [6.18, 1.04, 2.01], "Al17": [0.28, 8.64, 10.12], "Al18": [4.34, 3.21, 1.13], "Al19": [1.11, 1.17, 5.49], "Al20": [1.08, 3.37, 8.15], "Al21": [9.32, 8.65, 3.55], "Al22": [3.36, 9.65, 9.55], "Al23": [10.14, 5.83, 8.77], "Al24": [3.46, 7.29, 4.1], "Al25": [6.49, 0.38, 4.96], "Al26": [2.28, 7.64, 0.85], "Al27": [2.99, 8.5, 6.92], "Al28": [2.62, 1.19, 8.22], "Hf29": [7.99, 7.47, 10.2], "Hf30": [9.93, 8.75, 7.07], "Hf31": [6.82, 5.94, 7.63], "Hf32": [9.13, 1.92, 3.62], "Hf33": [6.51, 9.34, 7.4], "Hf34": [1.32, 2.82, 2.35], "Hf35": [6.52, 7.05, 4.59], "Hf36": [5.72, 0.67, 9.84], "Hf37": [5.57, 2.73, 7.17], "Hf38": [8.48, 2.88, 8.6], "Hf39": [5.12, 9.12, 1.51], "Hf40": [9.1, 4.32, 5.71], "Hf41": [8.8, 5.41, 2.33], "O42": [9.84, 7.03, 2.91], "O43": [-0.4, 8.75, 5.03], "O44": [10.76, 5.18, 5.09], "O45": [4.16, 9.29, 8.01], "O46": [4.97, 4.94, 0.99], "O47": [6.89, 5.74, 3.03], "O48": [3.45, 5.52, 9.72], "O49": [10.42, 11.64, 10.9], "O50": [6.49, 10.65, 1.79], "O51": [8.18, 5.79, 0.59], "O52": [8.33, 10.14, 6.82], "O53": [2.52, 7.51, 2.63], "O54": [5.89, 7.5, 6.52], "O55": [1.64, 2.17, 9.41], "O56": [6.76, 1.24, 6.45], "O57": [10.59, 6.75, 7.27], "O58": [5.05, 4.78, 7.62], "O59": [10.23, 1.65, 1.87], "O60": [4.64, 5.96, 4.13], "O61": [2.31, 4.28, 3.22], "O62": [3.49, 8.68, 5.24], "O63": [6.07, 6.77, 9.51], "O64": [2.81, 6.82, 7.22], "O65": [4.97, 3.37, 2.82], "O66": [10.62, 11.42, 5.97], "O67": [7.7, 8.43, 4.06], "O68": [5.77, 10.23, 5.6], "O69": [8.99, 0.97, 8.14], "O70": [7.84, 5.96, 5.76], "O71": [7.95, 7.96, 8.06], "O72": [8.13, 0.37, 4.42], "O73": [9.1, 2.97, 10.39], "O74": [4.14, 7.57, 0.55], "O75": [10.39, 9.83, 8.73], "O76": [0.83, 8.78, 0.91], "O77": [2.26, -0.05, 4.84], "O78": [2.14, 8.4, 9.92], "O79": [8.38, 5.52, 8.87], "O80": [8.55, 3.84, 3.77], "O81": [9.14, 2.3, 5.74], "O82": [1.06, 10.2, 3.36], "O83": [5.16, 8.28, 3.45], "O84": [6.88, 8.38, 0.8], "O85": [0.81, 4.68, 9.48], "O86": [9.29, 9.92, 2.24], "O87": [1.63, 1.9, 6.98], "O88": [1.64, 6.0, 0.91], "O89": [4.33, 1.43, 8.38], "O90": [7.76, 1.75, 1.97], "O91": [5.18, 1.71, 0.68], "O92": [10.57, 4.48, 2.12], "O93": [4.48, 10.43, 10.74], "O94": [1.75, 0.12, 1.15], "O95": [4.0, 10.35, 2.89], "O96": [7.82, 0.41, 10.65], "O97": [10.08, 7.26, 9.83], "O98": [0.55, 2.11, 4.11], "O99": [2.31, 11.07, 9.36], "O100": [10.04, 3.94, 7.63], "O101": [2.12, 4.47, 7.22], "O102": [8.93, 9.39, 10.57], "O103": [7.35, 3.9, 7.08], "O104": [2.63, 3.32, 0.68], "O105": [5.53, 1.03, 3.66], "O106": [4.38, 2.61, 5.63], "O107": [2.01, 6.57, 4.81], "O108": [2.95, 1.66, 2.95], "O109": [6.58, 10.49, 9.0], "O110": [6.56, 2.34, 9.05], "O111": [1.36, 9.09, 6.71], "Mg112": [1.18, 5.87, 3.1]}}, "gap_in_hse06_ev": 5.74, "gap_in_r2scan_ev": 4.64, "levels": [{"charges": "0/−1", "above_valence_edge_in_hse06_ev": 2.07, "below_conduction_edge_in_hse06_ev": 3.67, "above_valence_edge_in_r2scan_ev": 1.06, "notes_on_hse06": ["Here the spin changes on the atoms beside the Mg, and hardly on the Mg itself."]}, {"charges": "−1/−2", "above_valence_edge_in_hse06_ev": 1.56, "below_conduction_edge_in_hse06_ev": 4.18, "above_valence_edge_in_r2scan_ev": 0.73, "notes_on_hse06": ["Here the spin changes on the atoms beside the Mg, and hardly on the Mg itself."]}, {"charges": "0/−2", "above_valence_edge_in_hse06_ev": 1.81, "below_conduction_edge_in_hse06_ev": 3.93, "above_valence_edge_in_r2scan_ev": 0.89}], "vertical_levels": [{"from_charge": "−1", "to_charge": "−2", "above_valence_edge_in_hse06_ev": 3.91, "below_conduction_edge_in_hse06_ev": 1.83}], "states_in_hse06": [{"charge": "0", "unpaired_electrons": 0, "carriers": "on or beside the defect", "lowest_of_the_charges_tried_at_fermi_levels": "below 1.81 eV", "formation_energy_in_r2scan_ev": 6.17, "bonds_of_the_added_Mg": "O at 1.92, O at 1.97, O at 1.99, O at 2.00 Å", "new_bonds_between_anions": ["O61–O92 at 1.48 Å"], "other_minima": [{"uncorrected_energy_over_this_in_hse06_ev": 0.34, "unpaired_electrons": 0}, {"uncorrected_energy_over_this_in_hse06_ev": 1.29, "unpaired_electrons": 2}], "unpaired_electrons_tried_in_either_method": [0, 2], "starts": {"HSE06": 4, "r²SCAN": 17}, "largest_force_ev_per_angstrom": 0.032, "relaxed_positions_of_atoms_that_moved_over_0.15_angstrom": {"Al7": [0.21, 10.26, 1.71], "Al9": [1.36, 5.87, 6.11], "Al13": [8.76, 1.45, 0.66], "Al14": [5.4, 5.18, 2.68], "Al24": [3.36, 7.32, 3.96], "Al26": [2.37, 7.75, 0.76], "Hf34": [1.15, 2.45, 2.1], "Hf39": [4.98, 9.05, 1.52], "O43": [-0.26, 8.75, 4.93], "O44": [10.74, 5.04, 5.3], "O49": [10.57, 11.47, 10.89], "O50": [6.36, 10.72, 1.52], "O53": [3.1, 8.07, 2.38], "O59": [10.07, 1.37, 1.86], "O60": [4.65, 6.14, 3.91], "O61": [0.42, 4.38, 2.67], "O64": [2.85, 6.78, 7.0], "O65": [4.82, 3.55, 2.89], "O67": [7.87, 8.4, 4.48], "O74": [4.18, 7.62, 0.23], "O82": [1.1, 10.32, 3.25], "O83": [5.55, 8.53, 3.43], "O88": [1.77, 6.13, 0.99], "O92": [10.5, 4.19, 1.34], "O94": [1.84, 0.61, 1.16], "O95": [4.09, 10.52, 2.94], "O98": [0.48, 1.98, 3.98], "O104": [2.57, 3.48, 0.85], "O107": [1.93, 6.51, 4.49], "O108": [2.87, 1.85, 3.09], "Mg112": [1.0, 6.28, 2.83]}}, {"charge": "−1", "unpaired_electrons": 1, "carriers": "on or beside the defect", "formation_energy_in_r2scan_ev": 7.22, "correction_included_in_hse06_ev": 0.34, "bonds_of_the_added_Mg": "O at 1.96, O at 2.03, O at 2.10, O at 2.17, O at 2.24, O at 2.33 Å", "atoms_with_most_spin": [{"atom": "O61", "spin": 0.92, "from_the_added_atom_angstrom": 2.0, "bonds": "Mg at 2.03, Hf at 2.16 Å"}], "other_minima": [{"uncorrected_energy_over_this_in_hse06_ev": 0.23, "unpaired_electrons": 1, "carriers": "some trapped elsewhere in the film"}, {"uncorrected_energy_over_this_in_hse06_ev": 0.71, "unpaired_electrons": 1}], "unpaired_electrons_tried_in_either_method": [1], "starts": {"HSE06": 4, "r²SCAN": 12}, "largest_force_ev_per_angstrom": 0.022, "relaxed_positions_of_atoms_that_moved_over_0.15_angstrom": {"Al7": [0.26, 10.41, 1.77], "Al9": [1.35, 5.89, 6.11], "Al10": [1.99, 5.11, 10.76], "Al14": [5.33, 5.2, 2.67], "Al21": [9.4, 8.52, 3.55], "Al24": [3.28, 7.34, 3.94], "Hf34": [1.24, 2.53, 2.18], "O44": [10.79, 5.03, 5.17], "O50": [6.39, 10.72, 1.59], "O53": [3.16, 8.1, 2.35], "O59": [10.1, 1.25, 1.93], "O60": [4.59, 6.17, 3.91], "O61": [2.21, 4.03, 3.4], "O64": [2.84, 6.77, 7.0], "O65": [4.85, 3.53, 2.82], "O67": [7.92, 8.32, 4.37], "O74": [4.14, 7.71, 0.15], "O83": [5.59, 8.54, 3.43], "O88": [1.77, 6.08, 1.08], "O92": [10.54, 4.21, 2.01], "O94": [1.75, 0.44, 1.18], "O95": [4.11, 10.48, 2.95], "O104": [2.6, 3.44, 0.77], "O105": [5.54, 1.18, 3.68], "O107": [1.84, 6.63, 4.53], "Mg112": [0.96, 5.61, 3.12]}}, {"charge": "−2", "unpaired_electrons": 0, "lowest_of_the_charges_tried_at_fermi_levels": "above 1.81 eV", "formation_energy_in_r2scan_ev": 7.95, "correction_included_in_hse06_ev": 0.84, "bonds_of_the_added_Mg": "O at 1.94, O at 2.02, O at 2.14, O at 2.18, O at 2.18, O at 2.46 Å", "other_minima": [{"uncorrected_energy_over_this_in_hse06_ev": 0.16, "unpaired_electrons": 0}], "unpaired_electrons_tried_in_either_method": [0], "starts": {"HSE06": 2, "r²SCAN": 9}, "largest_force_ev_per_angstrom": 0.02, "relaxed_positions_of_atoms_that_moved_over_0.15_angstrom": {"Al3": [4.79, 9.97, 4.28], "Al5": [3.71, 3.01, 4.04], "Al7": [0.08, 10.35, 1.77], "Al8": [7.84, 9.76, 0.98], "Al13": [8.62, 1.43, 0.74], "Al14": [5.39, 5.21, 2.68], "Al16": [5.93, 0.94, 2.09], "Al21": [9.37, 8.47, 3.58], "Al24": [3.31, 7.4, 3.94], "Al25": [6.52, 0.27, 5.07], "Al27": [3.11, 8.51, 6.75], "Hf34": [1.42, 2.68, 2.24], "Hf38": [8.46, 2.94, 8.75], "Hf39": [4.91, 9.04, 1.48], "O42": [9.82, 6.86, 2.95], "O43": [-0.26, 8.74, 4.96], "O44": [10.77, 5.08, 5.22], "O49": [10.58, 11.44, 10.82], "O50": [6.32, 10.71, 1.43], "O53": [3.17, 8.0, 2.31], "O59": [9.84, 0.97, 1.91], "O60": [4.61, 6.19, 3.89], "O61": [2.34, 4.0, 3.48], "O62": [3.64, 8.76, 5.06], "O64": [2.9, 6.8, 6.98], "O67": [7.95, 8.33, 4.51], "O68": [5.78, 10.16, 5.8], "O73": [9.03, 2.95, 10.59], "O74": [4.12, 7.7, 0.09], "O78": [1.98, 8.46, 9.94], "O81": [9.29, 2.23, 5.71], "O83": [5.63, 8.65, 3.39], "O86": [9.1, 9.69, 2.27], "O88": [1.76, 6.04, 1.02], "O90": [7.49, 1.78, 2.08], "O92": [10.59, 4.22, 2.08], "O94": [1.74, 0.72, 1.2], "O95": [3.92, 10.4, 2.77], "O98": [0.5, 1.86, 3.92], "O105": [5.49, 0.46, 3.7], "O106": [4.44, 2.82, 5.59], "O107": [1.89, 6.66, 4.57], "O108": [3.08, 1.69, 3.06], "Mg112": [1.0, 5.5, 3.29]}}]}